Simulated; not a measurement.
{"material": "amorphous Ge₃₅S₆₅", "nominal_atomic_percent": {"Ge": 35.0, "S": 65.0}, "how_its_cells_were_made": "A learned potential (a NEP) cooled 6 melts of about 100 atoms (starting temperature 1200 K) at 0.7 K/ps, under 0.3 GPa, and another, PET-MAD, annealed them. VASP, in r²SCAN+rVV10 without spin, then relaxed each glass's atoms and volume at 0 K. The melts were cooled under a load, which was chosen to bring six trial glasses near their measured densities. So fast a quench leaves more disorder than a real glass has, and the composition may really crystallise or unmix.", "cells": 6, "density": {"method": "The volume that VASP's r²SCAN+rVV10 gave after the learned potential's quench.", "known_error": "It was about 4% under the measured density in 32 chalcogenide glasses and films.", "g_per_cm3": 2.77}, "thermal_conductivity": {"method": "Calculated by the harmonic theory of Allen and Feldman, in r²SCAN+rVV10 without spin, by our plane-wave PAW DFT code. That relaxed each cell's atoms again at its volume, to 0.003 eV/Å, and found its force constants by perturbation theory, at 300 eV and Γ. They were interpolated to 4×4×4 wavevectors, with the long-ranged forces of the Born charges. A mode's diffusivity sums its couplings to the others by the heat flux, and we gave that sum's delta function a Gaussian's standard deviation of 0.6 to 0.62 meV, which is four spacings of the lower half of the modes. The modes have Bose–Einstein statistics, and the structure is frozen at every temperature. Anharmonicity, the long free paths of sound waves, any electrons' heat and a film's interfaces are left out.", "known_error": "It usually reads low, and it failed its check on changes. For about 35 chalcogenide glasses and films at room temperature, it gave a median of about 0.75 of the measured value, and 0.6 to 1.15 for eight in ten. Most bulk selenides read about 0.7, as did Ge₂Sb₂Te₅, the best-measured film, while one laboratory's films and two Te-rich glasses mostly read high. It followed the changes among bulk Ge–Ga–Se glasses, but among like tellurides it did worse than assuming none. Other temperatures are unchecked, and many such glasses soften or crystallise below 600 K.", "numerical_tests": "In tests on about ten chalcogenide cells, another k-point moved the value at 300 K by up to 4%, and the recommended 500 eV by about 1% at most. Leaving out the Born charges' forces lowered it by 2 to 6%. VASP's force constants, with our own sum, gave 7% more in one cell. Twice the atoms moved GeSe₂'s by −1 ± 3%.", "at_300_k_w_per_m_k": 0.232, "its_standard_error_over_the_cells": 0.002, "by_cell_at_300_k_w_per_m_k": {"1": 0.222, "2": 0.23, "3": 0.23, "4": 0.236, "5": 0.237, "6": 0.237}, "thermal_diffusivity_at_300_k_mm2_per_s": 0.176, "by_temperature_w_per_m_k": {"100 K": 0.18, "150 K": 0.204, "200 K": 0.218, "250 K": 0.227, "300 K": 0.232, "400 K": 0.238, "500 K": 0.241, "600 K": 0.242}}, "minimum_thermal_conductivity": {"method": "Cahill and Pohl's formula, for comparison, with the speeds of sound from Voigt's averages of VASP's r²SCAN+rVV10 elastic constants. For those a learned potential proposed how the ions follow a strain.", "known_error": "It reads high. For about 35 chalcogenides, the value at 300 K was a median 1.3 times the measured one, and 1.1 to 2.1 for eight in ten. Such cells' Young's moduli average about 14% under the measured ones, so the speeds are probably a little low.", "longitudinal_and_transverse_speeds_km_per_s": [2.88, 1.63], "at_300_k_w_per_m_k": 0.36, "at_high_temperature_w_per_m_k": 0.37}, "thermodynamics": {"method": "Our harmonic sums over the same r²SCAN+rVV10 modes of our DFT code, at constant volume.", "known_error": "They weren't checked against measurements. They leave out anharmonicity, expansion, the glass transition and the configurational entropy.", "heat_capacity_j_per_g_k": {"100 K": 0.273, "150 K": 0.362, "200 K": 0.419, "250 K": 0.454, "300 K": 0.476, "400 K": 0.502, "500 K": 0.514, "600 K": 0.522}, "vibrational_entropy_at_300_k_j_per_k_and_mole_of_atoms": 30.7, "zero_point_energy_mev_per_atom": 42.2}, "vibrations": {"method": "Our sums over the same harmonic r²SCAN+rVV10 modes and Allen–Feldman diffusivities of our DFT code, with the cells pooled. A participation ratio is 1 where all atoms share a mode's energy equally.", "known_error": "They weren't checked against measurements. In four cells of various glasses, VASP's wavenumbers agreed within about 5 cm⁻¹ (root mean square). So small a cell describes the lowest band poorly, and overstates a localised mode's participation ratio.", "columns": ["per cent of the modes", "their mean diffusivity in mm²/s", "per cent of the conductivity at 300 K", "their mean participation ratio at Γ", "per cent of the infrared intensity at Γ, by the Born charges of every cell"], "by_wavenumber_per_cm": {"0 to 50": [7.5, 0.529, 25.4, 0.47, 0.2], "50 to 100": [15.6, 0.301, 29.8, 0.46, 1.1], "100 to 150": [17.8, 0.185, 20.7, 0.43, 4.5], "150 to 200": [11.9, 0.116, 8.4, 0.34, 6.4], "200 to 250": [4.1, 0.034, 0.8, 0.14, 2.9], "250 to 300": [2.9, 0.02, 0.3, 0.06, 8.0], "300 to 350": [11.0, 0.053, 3.0, 0.16, 26.1], "350 to 400": [15.3, 0.097, 7.3, 0.26, 35.7], "400 to 450": [13.3, 0.068, 4.2, 0.21, 14.4], "450 to 500": [0.7, 0.012, 0.0, 0.04, 0.7], "500 to 550": [0.1, 0.0, 0.0, 0.02, 0.0]}}, "dielectric_response": {"method": "Perturbation theory in r²SCAN+rVV10 by our DFT code, on one shifted k-point, with the ions' part from the harmonic modes at Γ. One soft mode can dominate that part in a cell, so these are medians over every cell.", "known_error": "These weren't checked against measurements, and defect levels in a quenched cell's gap can inflate them. In 99 chalcogenide cells the electronic constant was a median 6% above that of a method in VASP, and the static one 9%.", "electronic_dielectric_constant": 4.78, "static_dielectric_constant": 7.24, "mean_born_charges_e": {"Ge": 2.5, "S": -1.35}}, "run_times": ["r²SCAN+rVV10 relaxation, perturbation theory with a field and Allen–Feldman sums in our DFT code, 6 runs (100 atoms): 458 to 617 s each on 16 vCPUs (AMD EPYC)."]}